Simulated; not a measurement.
{"formula": "CsReH2Br8", "space_group": "C2/m", "property": "relaxed structure and formation energy", "method": {"name": "r²SCAN+rVV10", "program": "dft"}, "notes": ["The values with spin–orbit coupling rest on a further run, with no atom moved and the spins started along c. All the others leave it out.", "The hull is built from a list of measured and predicted phases of these elements, in the same method. Most of those were relaxed by a learned potential and then loosely by DFT, which in a few left the potential's cell as it was.", "In our tests the cohesive energies of 22 transition metals missed by 0.4 eV per atom on average, and a compound carries its elements' errors in proportion.", "The states at the Fermi level are averaged over about 0.1 eV.", "A label such as Br1 counts that element's sites, in the structure's order.", "The formation energy is relative to bcc Cs, hcp Re, H₂ molecules and solid Br₂.", "Our list of phases has no other structure of this formula, so none was compared.", "Without a U, r²SCAN+rVV10 can turn an insulating oxide or halide with moments into a metal.", "The magnetic orders were compared without spin–orbit coupling, which is strong on Re, and can change which is lowest.", "r²SCAN+rVV10 can give a metal moments that are too large, or that the real one lacks, and can choose the wrong order."], "caution": "Some of these results are doubtful; see the notes after them.", "structure": {"cell": {"a": 11.009, "b": 7.053, "c": 9.507, "beta": 105.22}, "sites": [["Cs", "2a", 0, 0, 0], ["Re", "2c", 0, 0, 0.5], ["H", "4i", 0.2876, 0, 0.7645], ["Br", "4i", 0.2294, 0, 0.5182], ["Br", "4i", 0.3253, 0, 0.9242], ["Br", "8j", 0.0328, 0.2517, 0.688]], "relaxed_in": "r²SCAN+rVV10", "before_relaxation": {"source": "a calculated one from the Alexandria database", "space_group": "C2/m", "cell": {"a": 11.999, "b": 7.406, "c": 10.045, "beta": 105.73}, "sites": [["Cs", "2a", 0, 0, 0], ["Re", "2c", 0, 0, 0.5], ["H", "4i", 0.2732, 0, 0.7774], ["Br", "4i", 0.2165, 0, 0.5519], ["Br", "4i", 0.3162, 0, 0.9311], ["Br", "8j", 0.0101, 0.2396, 0.6774]]}}, "values": {"formation_energy_eV_per_atom": -0.62, "energy_above_hull_meV_per_atom": 36, "cohesive_energy_eV_per_atom": 2.73, "band_gap_eV": 0.0, "states_at_fermi_level_per_eV_per_atom": 0.27, "unenhanced_sommerfeld_coefficient_mJ_per_K2_per_mol_of_atoms": 0.64, "density_g_per_cm3": 4.48, "volume_Å3_per_atom": 29.68, "magnetic_order": "ferromagnetic", "kind_of_order_is_decided_in_this_method": false, "net_moment_μB_per_formula_unit": 2.0, "formation_energy_with_spin_orbit_eV_per_atom": -0.617, "band_gap_with_spin_orbit_eV": 0.0, "states_at_fermi_level_with_spin_orbit_per_eV_per_atom": 0.21, "dimensions_of_bonding": 3, "is_polar": false, "nearest_neighbours_Å": {"H–Br": 1.47, "Re–Br": 2.48, "Cs–Br": 3.56}, "neighbours": {"Cs": "10 Br (4 at 3.56, 2 at 3.83 and 4 at 3.99 Å)", "Re": "6 Br (4 at 2.48 and 2 at 2.49 Å) [ReBr₆ octahedron]", "H": "1 Br at 1.47 Å, facing 1 Br at 2.26 Å (Br–H···Br 180°)", "Br1": "1 H at 2.26 Å (bonded to another atom) and 1 Re at 2.49 Å", "Br2": "1 H at 1.47 Å and 3 Cs (1 at 3.83 and 2 at 3.99 Å)", "Br3": "1 Re at 2.48 Å and 1 Cs at 3.56 Å"}, "lowest_mixture_of_other_formulas": [{"formula": "Cs2ReBr6", "space_group": "Fm-3m", "share_of_atoms": 0.375, "formation_energy_eV_per_atom": -1.277, "structure_is_by_analogy": true}, {"formula": "HBr", "space_group": "Cmc2_1", "share_of_atoms": 0.333, "formation_energy_eV_per_atom": -0.264, "structure_is_from": "the Materials Project"}, {"formula": "ReBr5", "space_group": "P-1", "share_of_atoms": 0.25, "formation_energy_eV_per_atom": -0.356, "structure_is_from": "OQMD"}, {"formula": "Br2", "share_of_atoms": 0.042}], "energy_above_that_mixture_meV_per_atom": 36}, "notes_on_the_results": {"notes": ["DFT reaches this structure both by itself and after a learned potential has taken the relaxation's first steps. No distortion of lower symmetry was looked for, except any that an order of spins or orbitals brings, so the crystal may be unstable against one.", "The magnetic order is undecided, since the lowest states are too close to rank with confidence.", "Its Fermi level lies about 0.5 eV below a gap of about 0.5 eV, with 1 hole between them for every 12 atoms."], "on_the_method": {"known_error": "On compounds with a large volume per atom in our tests, it missed measured formation enthalpies by 0.06 eV per atom and volumes by 1.7% on average. Its competing phases and elements may have used any of our builds. Put on one zero, their energies agreed within 0.13 meV per atom in nine of ten, but about one magnetic run in fifty ended in another state."}}, "run_times": {"relaxation_and_ground_state": ["The learned potential PET-MAD, first guess at the structure, which DFT may not use (12 atoms): 24 s on 4 vCPUs (Intel Xeon).", "r²SCAN+rVV10 single point, 3 runs (12 atoms): from 9 s (48 k-points, light settings) to 16 s (24 k-points, spin-polarised) on 4 vCPUs (Intel Xeon), summing to 39 s.", "r²SCAN+rVV10 single point, 17 runs (spin-polarised): from 6 s (12 atoms, 48 k-points, light settings) to 35 s (24 atoms, 120 k-points) on 16 vCPUs (Intel Xeon), summing to 3.5 min.", "r²SCAN+rVV10 relaxation, 3 runs (12 atoms, spin-polarised): from 6 s (48 k-points, 2 steps) to 19 s (120 k-points, 6 steps) on 16 vCPUs (Intel Xeon), summing to 36 s.", "r²SCAN+rVV10 single point with band energies, 2 runs (12 atoms, 240 k-points, spin-polarised): 20 s (bands at 21 k-points) and 37 s (bands at 182 k-points) on 16 vCPUs (Intel Xeon).", "r²SCAN+rVV10 single point with density of states (12 atoms, 48 k-points, 384-point k-mesh for the density of states, spin-polarised): 12 s on 16 vCPUs (Intel Xeon).", "r²SCAN+rVV10+SOC single point with density of states (12 atoms, 48 k-points, 384-point k-mesh for the density of states): 44 s on 16 vCPUs (Intel Xeon).", "Together these used 1.7 vCPU-hours."]}}